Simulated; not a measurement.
{"formula": "RbVO(PO4)", "space_group": "P2_12_12_1", "property": "band gap", "method": {"name": "HSE06, without phonons or spin–orbit coupling", "program": "dft", "known_error": "In our tests on seven magnetic oxides of Ti or V, HSE06's gap was 0.9 to 2.2 eV wider than the measured one."}, "notes": ["Excitations within a partly filled d shell can absorb light far below this gap.", "Coordinates of k are in the reciprocal axes of the conventional cell.", "The remaining notes are on the crystal's structure and ground state.", "A real form can lie above another if it is made at high pressure or temperature. DFT can also misrank two forms, as r²SCAN puts rutile above anatase, and hcp Co above bcc.", "r²SCAN+U can choose the wrong magnetic order, or give one to a crystal that really has none.", "A U can give moments to a compound with one d electron that really has none, as it does the metal SrVO₃, and VO₂, whose ions really pair."], "caution": "The crystal's structure or ground state is in some doubt; see the notes after the results.", "values": {"band_gap_eV": 4.38, "gap_type": "direct", "valence_top_at": "Γ", "conduction_bottom_at": "Γ", "least_direct_gap_eV": 4.38, "sizes_of_the_largest_moments_within_atomic_spheres_μB": {"V": 0.7}}, "structure": {"cell": {"a": 7.622, "b": 7.925, "c": 8.335}, "sites": [["Rb", "4a", 0.1204, 0.045, 0.2725], ["V", "4a", 0.1119, 0.4625, 0.621], ["P", "4a", 0.1249, 0.3197, 0.9036], ["O", "4a", 0.0203, 0.93, 0.6752], ["O", "4a", 0.0619, 0.1405, 0.9352], ["O", "4a", 0.0682, 0.3318, 0.4811], ["O", "4a", 0.1886, 0.3933, 0.0639], ["O", "4a", 0.232, 0.669, 0.272]], "relaxed_in": "r²SCAN+U (U = 1 eV on V)", "starting_structure": "a measured one from the Crystallography Open Database"}, "ground_state": {"method": "r²SCAN+U", "program": "dft", "energy_above_hull_meV_per_atom": 22, "band_gap_eV": 2.71, "magnetic_order": "ferromagnetic", "kind_of_order_is_decided_in_this_method": false}, "notes_on_the_results": {"notes": ["Both edges belong to the majority spin.", "The valence bands are as high at a point near k = (0.33, 0, 0), to within 0.01 eV.", "The remaining notes are on the crystal's structure and ground state.", "The crystal lies 22 meV per atom above another structure of this formula, one built by analogy with a form of RbTiPO₅, in space group Pna2_1.", "The magnetic order is undecided, since the lowest states are too close to rank with confidence.", "The gap depends on the order: in r²SCAN+U and on the same k-points, another state, with opposed spins and no net moment, has a gap that is 0.08 eV wider."]}, "run_times": {"this_property": ["HSE06 single point with band energies (32 atoms, 3×3×3 k-mesh, bands at 7 k-points, spin-polarised): 3.2 min on 16 vCPUs (AMD EPYC)."]}}